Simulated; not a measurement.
{"formula": "AgCl", "space_group": "Fm-3m", "property": "orbital make-up of the electronic states", "method": {"name": "r²SCAN, with Löwdin's projections of the states", "program": "our DFT code", "known_error": "In our tests on 61 crystals, our DFT code and VASP agreed within 0.05 eV on a centre and 1 point on a share nine times in ten, but another choice of orbitals often changes a share by 10 to 60% of itself, and typically moves a centre by 0.1 eV, or by 0.3 for an early metal's d and 0.7 for a metal's p."}, "notes": ["Our DFT code projects the states on free atoms' orbitals, made orthogonal by Löwdin's method, and our own script averages over energy, so counts and shares are approximate.", "A shell's centre is the mean energy of the middle 80% of its filled states, over all its element's atoms, and its marks are the means around their 10% and 90% points. Its count includes its share of the bonds, so a formally empty shell has one too.", "Energies are from the valence-band top, and states are counted down to −12 eV, or −17 for Cl 3p. A shell may have gaps between its marks, so its centre is a mean and needn't be a level. Weight in a distant band can pull a mark far out, and the centre too.", "The shares of the highest filled and the lowest empty state are means over any states that are degenerate with them. Those within 0.3 eV can differ, since a flatter band nearby can outweigh that state.", "The remaining notes are on the crystal's structure and ground state.", "r²SCAN puts Cu's and Ag's filled d levels too high, so such a compound's gap is typically 1 to 2 eV too narrow, and can close."], "caution": "Some of these results are doubtful; see the notes after them.", "values": {"filled_shells": {"Ag 4d": {"electrons_per_atom": 9.9, "centre_eV": -2.14, "lower_mark_eV": -3.9, "upper_mark_eV": -1.0}, "Cl 3p": {"electrons_per_atom": 5.6, "centre_eV": -3.36, "lower_mark_eV": -4.7, "upper_mark_eV": -0.7}}, "shares_within_0.3_eV_of_the_valence_band_top_percent": {"Ag 4d": 52, "Cl 3p": 47, "the rest": 1}, "shares_within_0.3_eV_of_the_conduction_band_bottom_percent": {"Cl 3p": 4, "the rest": 96}, "shares_of_the_highest_filled_state_percent": {"Ag 4d": 51, "Cl 3p": 49}, "shares_of_the_lowest_empty_state_percent": {"the rest": 100}}, "structure": {"cell": {"a": 5.545}, "sites": [["Ag", "4a", 0, 0, 0], ["Cl", "4b", 0.5, 0.5, 0.5]], "relaxed_in": "r²SCAN", "starting_structure": "a calculated one from the Materials Project"}, "ground_state": {"method": "r²SCAN", "program": "our DFT code", "energy_above_hull_meV_per_atom": 0, "magnetic_order": "none"}, "notes_on_the_results": {"notes": ["The rest of the states lies in shells that aren't named, such as most elements' outer s, or in no orbital, as between the atoms. At the conduction-band bottom it is so large that the named shells are a poor description. Most metals' empty p shells aren't projected on, so their neighbours' counts and shares take in part of that weight.", "The remaining notes are on the crystal's structure and ground state.", "The crystal's relaxation began in space group P2_1/m with 4 atoms in the primitive cell, and ended within 0.03 Å of the higher symmetry of space group Fm-3m.", "Only estimates put some other structures of this formula higher, so one may still be lower. They rest partly on a stored DFT result in VASP's r²SCAN+rVV10, shifted by a fit to the scale of our DFT code's r²SCAN, and partly on structures that a learned potential relaxed, and DFT didn't."]}, "run_times": {"this_property": ["Our DFT code, r²SCAN single point with density of states (2 atoms, 8×8×8 k-mesh, 17×17×17 k-mesh for the density of states): 4 s on 4 vCPUs (Intel Xeon)."]}}